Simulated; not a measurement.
{"formula": "RbEuCl3", "space_group": "Pnma", "property": "Mössbauer parameters", "of": {"nucleus": "151Eu"}, "method": {"name": "r²SCAN+rVV10", "program": "dft", "known_error": "In our tests its isomer shifts missed 26 measured ones by 1.3 mm/s on average, of a range of 14."}, "notes": ["The parameters are for atoms at rest. Velocities are for the γ ray of 21.54 keV. The coupling is eQVzz, for the ground level's tabulated quadrupole moment Q of +903 mb (Stone, IAEA, INDC(NDS)-0833, 2021).", "The isomer shift is against EuF₃, from the density at the nucleus by a straight line that is fitted to the measured shifts of 26 sites. It spreads the shifts of Eu(II) about half as widely again as they are measured. For Eu(III) it has held only in oxides and a fluoride. Beside Cl and Br, r²SCAN left that ion partly divalent, and its shift 4 mm/s too low. We haven't compared this nucleus's calculated couplings with measured ones.", "Spin–orbit coupling is left out, which can move the gradients at and beside Eu. In our tests it moved some heavy elements' by next to nothing, and Bi's in Bi₂Se₃ by over half.", "The gradients are those of the magnetic state, whose order, uneven filling of the orbitals or slight distortion can give a site a gradient or an asymmetry that the structure's symmetry forbids.", "Where the asymmetry is near 1, the signs and Vzz's axis say little.", "The line was fitted to shifts from −13.6 to +0.8 mm/s, so one outside that range may be further off.", "The remaining notes are on the crystal's structure and ground state.", "r²SCAN can make the volume of a compound of divalent Eu 5% too small.", "r²SCAN puts europium's filled 4f states too high, so the real gap may be much wider than r²SCAN's.", "r²SCAN+rVV10 can choose the wrong magnetic order, or give one to a crystal that really has none."], "caution": "The crystal's structure or ground state is in some doubt; see the notes after the results.", "structure": {"cell": {"a": 7.925, "b": 10.825, "c": 7.475}, "sites": [["Rb", "4c", 0.0723, 0.25, 0.4754], ["Eu", "4a", 0, 0, 0], ["Cl", "4c", 0.468, 0.25, 0.6052], ["Cl", "8d", 0.1986, 0.5537, 0.6926]], "relaxed_in": "r²SCAN+rVV10", "starting_structure": "a calculated one from the Open Quantum Materials Database"}, "values": {"sites": {"Eu": {"isomer_shift_mm_per_s": -13.7, "quadrupole_coupling_mm_per_s": 1.71, "Vzz_1e21_V_per_m2": 1.36, "asymmetry": 0.9, "Vzz_axis": "at 84° to its shortest bond (to Cl)"}}}, "ground_state": {"method": "r²SCAN+rVV10", "program": "dft", "energy_above_hull_meV_per_atom": 38, "magnetic_order": "ferromagnetic", "kind_of_order_is_decided_in_this_method": false}, "notes_on_the_results": {"notes": ["No hyperfine field is given, since in our tests at Eu and Gd its contact part was 3 to 8 times the whole measured field.", "The remaining notes are on the crystal's structure and ground state.", "The magnetic order is undecided, since the lowest states are too close to rank with confidence."]}, "run_times": {"this_property": ["r²SCAN+rVV10 single point with electric field gradients (20 atoms, 64 k-points, spin-polarised): 71 s on 16 vCPUs (Intel Xeon)."]}}